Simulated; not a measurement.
{"series": "SiCl2* → SiCl* + Cl* on Mo₃Si(110)", "what_changes": "the layer that covers the face", "about": "These values are gathered from the members' own records, and the series may have further members that aren't given here. A pair of members is compared in the methods that have both. The methods disagree on it if two put it in opposite orders, each by more than any stated margin, and it's otherwise too close to tell if one is within that margin. Signs are counted likewise. A percentage is null where the mean size is within the margin. Agreement between methods doesn't show that they're right.", "quantities": [{"quantity": "the top above the free molecule, in eV", "methods_and_checks": ["Plane-wave PAW DFT. rev-vdW-DF2 made the structures and vibrations, from starts that learned potentials proposed, and r²SCAN+rVV10, optB88-vdW and RPBE are single points on those structures. optB88-vdW is close kin to rev-vdW-DF2, so their agreement shows little. RPBE has no dispersion, so it binds large fragments too weakly, to the slab and to each other. A star marks what is adsorbed. Energies are electronic, with no zero-point energy unless they say so. PET-MAD ran with D3 dispersion. A covered cell keeps its whole layer, and no barrier to getting through that is counted. Against 15 barriers of small molecules on Ru, Rh, Ir and NiAl, derived from measurements (three are those of functionals that match molecular beams, one of them RPBE), the mean absolute error was 0.41 eV (46% of the mean size) in rev-vdW-DF2, 0.50 (55%) in r²SCAN+rVV10, 0.35 (39%) in optB88-vdW and 0.16 (18%) in RPBE. On average rev-vdW-DF2 put the 7 from the gas 0.56 eV (77%) too low, the 5 splittings on the surface 0.29 eV (31%) too low and the 3 recombinations 0.28 eV (22%) too high. In rev-vdW-DF2, 29 differences between them of over 0.2 eV (0.87 on average) were 58% off, and 86% had the right sign. So rev-vdW-DF2 missed our pass mark (0.2 eV and 25%, with differences under 50% off and 85% right in sign). RPBE met it. Trends between faces are barely tested. No measured case had a halogen, a precursor or a large ligand, or was on Mo or a silicide. That check is of clean faces. Among spectators only two values were checked, water's binding among O on Ru and CO's barrier to burning among O on Rh (with 0.44 of a layer, against the measured 0.5), and the mean absolute error was 0.18 eV (20% of the mean size) in rev-vdW-DF2, 0.33 (37%) in r²SCAN+rVV10, 0.18 (21%) in optB88-vdW and 0.27 (30%) in RPBE. These are too few for a pass."], "members": [{"member": "none", "rev-vdW-DF2": -1.96, "r²SCAN+rVV10": -2.21, "optB88-vdW": -1.89}, {"member": "Cl*, 6 in the cell, or 4.4 a nm²", "note": "Its own record lists doubts.", "rev-vdW-DF2": -2.06, "r²SCAN+rVV10": -2.36, "optB88-vdW": -2.02, "RPBE": -1.06}, {"member": "C*, 12 in the cell, or 8.9 a nm²", "note": "Its own record lists doubts.", "rev-vdW-DF2": -1.49, "r²SCAN+rVV10": -1.64, "optB88-vdW": -1.58, "RPBE": -0.75}, {"member": "O*, 16 in the cell, or 11.8 a nm²", "note": "Its own record lists doubts. ", "r²SCAN+rVV10": -1.76, "optB88-vdW": -1.39, "RPBE": -0.41}, {"member": "F*, 20 in the cell, or 14.8 a nm²", "note": "On the lowest proposed path DFT couldn't converge this step's saddle, so the barrier is only an estimate, which may be too high or too low. Its own record lists doubts. ", "r²SCAN+rVV10": -0.88, "optB88-vdW": -0.32, "RPBE": 1.28}, {"member": "N*, 20 in the cell, or 14.8 a nm²", "note": "Its own record lists doubts. ", "r²SCAN+rVV10": -2.14, "optB88-vdW": -2.21, "RPBE": -0.77}, {"member": "Si*, 20 in the cell, or 14.8 a nm²", "note": "Its own record lists doubts. ", "rev-vdW-DF2": -1.42, "r²SCAN+rVV10": -1.74, "optB88-vdW": -1.33, "RPBE": -0.49}]}]}